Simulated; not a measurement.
{"formula": "CsInNpBr6", "space_group": "P312", "property": "electric field gradients and quadrupole couplings", "method": {"name": "r²SCAN+U (U = 1 eV on Np)", "program": "dft", "known_error": "In our tests on 74 crystals, none a known magnet or with a U, 83 quadrupole couplings lay typically 10% from the measured ones, but small ones can be far off, and in four salts with nearly degenerate d orbitals Fe's Mössbauer splittings were mostly 1.6 to 3 times too large."}, "notes": ["The gradients are for atoms at rest. Vzz is the tensor's principal value of largest size. A coupling is the size of eQVzz/h, for the isotope's tabulated quadrupole moment Q (Stone, IAEA, INDC(NDS)-0833, 2021).", "Spin–orbit coupling is left out, which can move the gradients at and beside In and Np. In our tests it moved some heavy elements' by next to nothing, and Bi's in Bi₂Se₃ by over half.", "The gradients are those of the magnetic state, whose order, uneven filling of the orbitals or slight distortion can give a site a gradient or an asymmetry that the structure's symmetry forbids. Where it makes a site's atoms differ, the largest is given. An NQR line leaves out the hyperfine field of that order, which would split it.", "The remaining notes are on the crystal's structure and ground state.", "The ground state's moments on neptunium are the spins alone, without the orbital moments that spin–orbit coupling brings. The real moments on neptunium, and their order, may be quite different, or they may vanish.", "r²SCAN+U can choose the wrong magnetic order, or give one to a crystal that really has none."], "caution": "The crystal's structure or ground state is in some doubt; see the notes after the results.", "structure": {"cell": {"a": 8.084, "c": 7.266}, "sites": [["Cs", "1a", 0, 0, 0], ["In", "1d", "1/3", "2/3", 0.5], ["Np", "1f", "2/3", "1/3", 0.5], ["Br", "6l", 0.3944, 0.0429, 0.7194]], "relaxed_in": "r²SCAN+U (U = 1 eV on Np)", "starting_structure": "a calculated one from the Alexandria database"}, "values": {"sites": {"Cs": {"Vzz_1e21_V_per_m2": 0.088, "asymmetry": 0.0, "isotope": "133Cs", "quadrupole_coupling_size_MHz": 0.0073, "highest_NQR_line_MHz": 0.0016}, "In": {"Vzz_1e21_V_per_m2": 1.59, "asymmetry": 0.0, "isotope": "115In", "quadrupole_coupling_size_MHz": 29.7, "highest_NQR_line_MHz": 4.95}, "Np": {"Vzz_1e21_V_per_m2": null}, "Br": {"Vzz_1e21_V_per_m2": 10.4, "asymmetry": 0.72, "Vzz_axis": "towards a neighbouring Np", "isotope": "79Br", "quadrupole_coupling_size_MHz": 77.6, "highest_NQR_line_MHz": 42.0}}}, "ground_state": {"method": "r²SCAN+U", "program": "dft", "energy_above_hull_meV_per_atom": 123, "magnetic_order": "ferromagnetic", "kind_of_order_is_decided_in_this_method": false}, "notes_on_the_results": {"notes": ["In 10²¹ V/m², Vzz comes out as +1.78 (asymmetry 0.00) at Np. That isn't given as a value, since the f shell may be partly filled, and this calculation can't be relied on for which of its orbitals are filled.", "By Löwdin's projections, Br's p orbital along the axis of Vzz holds 1.69 electrons, and the two across it 1.82 each on average. These counts move charge from anions to cations, so they compare only between sites with like neighbours, and to about 0.03 electron. In our tests an imbalance of under 0.2 electron followed the gradient poorly.", "The remaining notes are on the crystal's structure and ground state.", "The magnetic order is undecided, since the lowest states are too close to rank with confidence. The spins lie 7.3 Å or more apart and hardly couple, so they would be paramagnetic at all but the lowest temperatures.", "The gap depends on the order: in r²SCAN+U and on the same k-points, another state, with opposed spins and no net moment, has a gap that is 0.08 eV wider.", "The electrons with a U may settle in several states, and this is the lowest that a search found in this cell."]}, "run_times": {"this_property": ["r²SCAN+U single point with electric field gradients (9 atoms, 192 k-points, spin-polarised): 52 s on 16 vCPUs (Intel Xeon).", "r²SCAN+U single point (9 atoms, 192 k-points, spin-polarised): 75 s on 16 vCPUs (Intel Xeon).", "Together these used 34 vCPU-minutes."]}}